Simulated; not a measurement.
{"formula": "Li4ScPu3Se8", "space_group": "R-3m", "property": "refractive index and optical absorption", "method": {"name": "r²SCAN by independent particles, moved to HSE06's gap, without excitons, local fields, phonons or spin–orbit coupling", "program": "dft", "known_error": "We have no test on magnets, and in our tests on 54 other crystals with direct gaps over 1.2 eV, it missed the refractive index measured below the gap by 3% on average."}, "notes": ["Spin–orbit coupling, which is left out, splits a partly filled f shell, and may change the gap and this spectrum markedly.", "The onsets share the error of HSE06's gap. We have no test on such magnets, and in our tests on four magnetic dioxides of actinides HSE06 missed the measured gap by 0.3 eV on average.", "Coordinates of k are in the reciprocal axes of the conventional cell.", "The remaining notes are on the crystal's structure and ground state.", "A partly filled 5f shell has several states in r²SCAN, and a calculation can end in one that is up to 0.1 eV per atom above the lowest, with another gap and another ranking of the magnetic orders.", "r²SCAN puts the filled 5f levels of plutonium too high and the empty ones too low, so the real gap may be much wider than r²SCAN's.", "With spin–orbit coupling a gap in r²SCAN is usually too narrow, so it needn't be nearer the real one than the gap without.", "r²SCAN can choose the wrong magnetic order, or give one to a crystal that really has none."], "caution": "Some of these results are doubtful; see the notes after them.", "values": {"refractive_index_at_long_wavelengths": 2.59, "electronic_permittivity": 6.69, "refractive_index_at_589_nm": 2.93, "refractive_index_at_589_nm_by_polarisation": {"across c": 3.05, "along c": 2.68}, "birefringence_at_long_wavelengths": 0.275, "birefringence_at_589_nm": 0.375, "abbe_number": null, "onset_of_direct_absorption_at_1_per_μm_eV": 1.86, "onset_above_band_gap_eV": 0.01, "onset_of_direct_absorption_at_10_per_μm_eV": 2.48, "direct_absorption_at_589_nm_per_μm": 7.0, "efficiency_of_an_ideal_solar_cell_0.5_μm_thick_by_direct_absorption_percent": 25.3}, "structure": {"cell": {"a": 8.197, "c": 19.381}, "sites": [["Li", "3a", 0, 0, 0], ["Li", "9e", 0.5, 0, 0], ["Sc", "3b", 0, 0, 0.5], ["Pu", "9d", 0.5, 0, 0.5], ["Se", "6c", 0, 0, 0.253], ["Se", "18h", 0.1587, 0.8413, 0.5828]], "relaxed_in": "r²SCAN", "starting_structure": "a calculated one from the Alexandria database"}, "ground_state": {"method": "r²SCAN", "program": "dft", "energy_above_hull_meV_per_atom": 6, "magnetic_order": "ferromagnetic", "kind_of_order_is_decided_in_this_method": false}, "notes_on_the_results": {"notes": ["Every transition is moved up by 1.12 eV, which makes the least direct gap 1.86 eV, as in HSE06. That is also its band gap, to within 0.02 eV. The calculated cell is nearly 4 copies of a smaller one, whose bands it folds together, so the least direct gap here may be an indirect gap of that smaller cell.", "The transition across r²SCAN's least direct gap, at a point near k = (0.29, 0, 0.71) in this cell's folded zone, is forbidden or nearly so: its Kane energy 2|p|²/m is under 0.01 eV. The first transition at that point whose mean Kane energy is 1 eV or more lies 1.96 eV higher.", "The polarisations' onsets lie close together: their spread, from where one reaches 1 per μm to where all do, is 0.01 eV.", "Up to 9 eV, the mean ε₂, smoothed by 0.1 eV, has peaks of 4.9 at 2.8 eV, 5.9 at 4.4 eV, 6.7 at 6.3 eV and 9.5 at 8.1 eV.", "Light of 589 nm lies above the direct gap, so the index there is the real part of a complex one, which we haven't tested and which can change fast with the wavelength. The mean index rises by 0.0319 from 656 to 486 nm, for an Abbe number of 60.7, which doesn't count, since the crystal absorbs at or near those wavelengths.", "Sunlight (AM1.5G) offers 18.3 mA/cm² above the band gap of 1.85 eV, of which a film 500 nm thick on a mirror, with no reflection at its front, absorbs 17.7. With only the radiative loss of a perfect absorber with that gap, a film's efficiency would be 25.3%. That is as uncertain as the absorption near the edge.", "The shift exceeds the gap that it corrects, so the strength of the absorption near the edge is uncertain. Where that absorption is strong, the index is uncertain too, even at long wavelengths. In a magnet one shift for all transitions is crude, and those within an ion's own shell, which colour many such crystals, are missing. With Pu, spin–orbit coupling could lower the edge by anything from almost nothing to about 1.2 eV, and no value from this spectrum is corrected for that. If p, d or f levels of Pu form a band edge, spin–orbit coupling mixes them, which can brighten a weak or forbidden transition, though not one that parity forbids. r²SCAN misplaces the f levels of Pu, so the transitions from or to them are unreliable.", "The remaining notes are on the crystal's structure and ground state.", "The ground state's moments on plutonium are the spins alone, without the orbital moments that spin–orbit coupling brings. The real moments on plutonium, and their order, may be quite different, or they may vanish.", "The magnetic order is undecided, since the lowest states are too close to rank with confidence."]}, "run_times": {"this_property": ["HSE06 single point with band energies, 2 runs (16 atoms, 3×3×3 k-mesh, bands at 9 k-points, spin-polarised): 11 to 14 min each on 16 vCPUs (Intel Xeon).", "PBEsol+U single point, 2 runs (16 atoms, 9 k-points, spin-polarised): 13 to 52 s each on 4 vCPUs (Intel Xeon).", "PBEsol+U search for the lowest filling of the orbitals (16 atoms, 9 k-points, spin-polarised, light settings): 2.3 min on 4 vCPUs (Intel Xeon).", "r²SCAN single point with independent-particle optics, 2 runs (16 atoms, 128 k-points, spin-polarised): 86 s (1 k-point for the optics, 65 empty bands) and 23 min (111 empty bands, k·p interpolation between the k-points) on 16 vCPUs (Intel Xeon).", "Together these used 13 vCPU-hours."]}}